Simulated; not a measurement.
{"material": "amorphous B₂Si₂O₇ on monolayer MoS₂", "family": "amorphous insulators on monolayer channels", "design": {"channel": "MoS2", "host": "B", "guest": "Si", "share": 0.5, "nitrogen": 0}, "what": "one cell of amorphous B₂Si₂O₇", "formula": "B22O77Si22", "method": "Quenched from the melt with the learned potential PET-MAD, which also gave the vibrations, and relaxed with its cell in r²SCAN (our DFT code). The gap with vibrations is from one snapshot, so its difference from the gap at rest is noisy. A gap is at Γ. It passes over one filled level for every 20 anions, and up to as many empty ones that are spread over fewer than ten atoms. The optical permittivity is from r²SCAN in VASP.", "check_against_measurements": {"summary": "This method failed its check, against 20 barriers for holes by photoemission on MoS₂ and WS₂ of one or more layers. A change of insulator was 1.31 eV off (root mean square), where 0.5 was allowed and predicting no change gives 1.28. The values were 1.0 eV off, and the worst, one each of TiO₂ and ZnO, 2.5 eV. Three changes of channel on silica were 0.95 eV off, against 0.57. Six conduction edges by internal photoemission were from 0.4 eV too low to 1.4 eV too high. These figures are from before hydrogen was tethered to the anions in the melt. The channel's gap, which the barrier for electrons subtracts, is unchecked, as are the density, the permittivity and the bonds.", "properties": {}}, "caveats": ["By our own rule, a cell is partly crystallised if its cations' strongest Bragg peak is over half a perfect crystal's. Glassy ones have 0.15 to 0.4 of it, and some lie between.", "The hybrid's gaps of these glasses can miss those of real films by about 2 eV either way. Silica's is 9.9 eV against a measured 8.9 (Afanas'ev and Stesmans, 2000)."], "quench_ps": 13.8, "partly_crystallised": false, "density_g_cm3": 1.866, "optical_permittivity_zz": 1.995, "gap_ev": {"r2scan": 6.44, "hse06": 7.516, "dielectric_dependent_pbe0": 10.82, "dielectric_dependent_pbe0_with_vibrations": 10.506}, "cations": {"B": {"anions_around": 2.955, "median_bond_angstrom": 1.366}, "Si": {"anions_around": 4.0, "median_bond_angstrom": 1.619}}, "largest_force_left_ev_angstrom": 0.026, "structure_from_learned_potential": {"lattice_angstrom": [[12.108, 0.0, 0.0], [0.0, 12.108, 0.0], [0.0, 0.0, 12.108]], "sites_fractional": [["O", 0.4923, 0.5865, 0.211], ["O", 0.8681, 0.5268, 0.355], ["O", 0.1932, 0.1995, 0.4441], ["O", 0.4548, 0.0645, 0.9547], ["B", 0.8548, 0.2681, 0.4073], ["O", 0.1367, 0.3999, 0.9853], ["B", 0.1999, 0.1688, 0.7961], ["O", 0.8236, 0.4016, 0.7989], ["B", 0.5805, 0.6807, 0.7996], ["O", 0.2209, 0.8212, 0.9875], ["O", 0.6469, 0.5942, 0.4887], ["O", 0.874, 0.9232, 0.0823], ["Si", 0.524, 0.306, 0.7509], ["O", 0.7991, 0.7742, 0.9375], ["B", 0.3578, 0.1914, 0.7066], ["O", 0.14, 0.0729, 0.7936], ["B", 0.3253, 0.7717, 0.7401], ["B", 0.6084, 0.7996, 0.0987], ["B", 0.0457, 0.8345, 0.6294], ["B", 0.1355, 0.0028, 0.7041], ["Si", 0.7066, 0.7087, 0.5198], ["O", 0.2064, 0.1019, 0.2411], ["Si", 0.9448, 0.2734, 0.6064], ["Si", 0.2707, 0.1615, 0.3408], ["O", 0.0599, 0.521, 0.3103], ["B", 0.4537, 0.9091, 0.1712], ["Si", 0.8744, 0.0391, 0.1524], ["O", 0.0437, 0.8627, 0.5203], ["B", 0.9751, 0.5445, 0.3853], ["O", 0.1126, 0.1947, 0.0663], ["O", 0.488, 0.0108, 0.1377], ["Si", 0.74, 0.1204, 0.9734], ["O", 0.869, 0.4475, 0.1523], ["O", 0.0793, 0.9039, 0.7129], ["O", 0.488, 0.374, 0.2007], ["O", 0.1214, 0.3362, 0.2374], ["Si", 0.768, 0.2829, 0.77], ["B", 0.5124, 0.5147, 0.6966], ["O", 0.3128, 0.7008, 0.255], ["O", 0.6881, 0.7449, 0.6476], ["O", 0.1689, 0.6125, 0.9402], ["O", 0.6549, 0.807, 0.4453], ["Si", 0.7788, 0.8943, 0.9925], ["Si", 0.9316, 0.4624, 0.7471], ["O", 0.7906, 0.027, 0.2564], ["O", 0.5743, 0.7963, 0.79], ["O", 0.498, 0.4353, 0.7752], ["O", 0.354, 0.8951, 0.2225], ["O", 0.2482, 0.2123, 0.6998], ["O", 0.5897, 0.9137, 0.6261], ["O", 0.8883, 0.5587, 0.6659], ["B", 0.3914, 0.977, 0.4474], ["Si", 0.2672, 0.6996, 0.9559], ["O", 0.846, 0.2212, 0.6807], ["O", 0.0625, 0.0332, 0.4262], ["O", 0.5101, 0.2332, 0.8642], ["O", 0.5231, 0.4724, 0.3966], ["O", 0.8932, 0.9388, 0.4258], ["O", 0.6607, 0.8897, 0.0572], ["O", 0.3439, 0.0649, 0.3984], ["Si", 0.8092, 0.0362, 0.388], ["Si", 0.3537, 0.3549, 0.1935], ["O", 0.3311, 0.8858, 0.7176], ["O", 0.6998, 0.0199, 0.4614], ["Si", 0.8052, 0.4434, 0.2688], ["O", 0.0094, 0.587, 0.4823], ["B", 0.8879, 0.5215, 0.0698], ["O", 0.8032, 0.5627, 0.0076], ["O", 0.5128, 0.8134, 0.1551], ["O", 0.5193, 0.623, 0.7251], ["O", 0.1814, 0.8233, 0.1783], ["O", 0.6232, 0.1173, 0.0381], ["O", 0.0116, 0.509, 0.8404], ["O", 0.6505, 0.6968, 0.08], ["O", 0.8118, 0.3185, 0.3164], ["O", 0.2208, 0.2281, 0.8892], ["B", 0.0924, 0.4272, 0.2699], ["Si", 0.7269, 0.6651, 0.9738], ["B", 0.5613, 0.5196, 0.4912], ["Si", 0.6118, 0.9254, 0.4919], ["O", 0.9005, 0.3289, 0.4912], ["O", 0.3086, 0.301, 0.0784], ["O", 0.3876, 0.1077, 0.7793], ["B", 0.3304, 0.8469, 0.6076], ["Si", 0.5476, 0.4768, 0.2642], ["O", 0.334, 0.2696, 0.2954], ["B", 0.1818, 0.8777, 0.0773], ["O", 0.7531, 0.216, 0.8834], ["O", 0.7642, 0.0009, 0.9122], ["B", 0.5247, 0.0629, 0.0438], ["O", 0.8548, 0.1571, 0.4192], ["O", 0.6796, 0.4788, 0.2484], ["O", 0.3362, 0.8989, 0.51], ["B", 0.453, 0.1346, 0.867], ["Si", 0.1175, 0.0877, 0.1444], ["O", 0.6451, 0.6285, 0.8748], ["B", 0.0008, 0.9447, 0.4566], ["O", 0.9962, 0.066, 0.1961], ["O", 0.35, 0.6478, 0.049], ["Si", 0.0803, 0.5158, 0.9537], ["O", 0.0311, 0.1772, 0.5866], ["O", 0.3204, 0.7328, 0.6302], ["O", 0.9944, 0.5506, 0.0499], ["O", 0.5013, 0.9622, 0.4302], ["Si", 0.9375, 0.6469, 0.579], ["O", 0.1493, 0.9833, 0.0656], ["O", 0.6501, 0.297, 0.7099], ["O", 0.181, 0.0322, 0.6045], ["B", 0.6167, 0.8231, 0.6884], ["O", 0.8324, 0.1356, 0.0692], ["Si", 0.3641, 0.6043, 0.1771], ["B", 0.284, 0.8048, 0.2219], ["O", 0.3263, 0.7154, 0.836], ["O", 0.0008, 0.3727, 0.6755], ["O", 0.305, 0.4834, 0.1988], ["Si", 0.1944, 0.2818, 0.0085], ["O", 0.4375, 0.2564, 0.6604], ["O", 0.0103, 0.7304, 0.6548], ["O", 0.5166, 0.4836, 0.5881], ["O", 0.8382, 0.7024, 0.5092], ["Si", 0.1226, 0.113, 0.5156]]}, "structure_after_r2scan": {"lattice_angstrom": [[12.806, -0.358, -0.431], [-0.358, 12.179, 0.287], [-0.431, 0.287, 11.943]], "sites_fractional": [["O", 0.4941, 0.5813, 0.1936], ["O", 0.8467, 0.5307, 0.3435], ["O", 0.1962, 0.1916, 0.4437], ["O", 0.49, 0.0638, 0.9888], ["B", 0.8375, 0.2756, 0.4136], ["O", 0.1134, 0.3902, 0.9757], ["B", 0.2025, 0.168, 0.7997], ["O", 0.8225, 0.4009, 0.7817], ["B", 0.5862, 0.6696, 0.789], ["O", 0.209, 0.8177, 0.9931], ["O", 0.6459, 0.5971, 0.4725], ["O", 0.8572, 0.9162, 0.1002], ["Si", 0.5505, 0.2866, 0.7519], ["O", 0.8, 0.778, 0.9364], ["B", 0.3678, 0.1868, 0.736], ["O", 0.1425, 0.0702, 0.7989], ["B", 0.2934, 0.7838, 0.7413], ["B", 0.6189, 0.7871, 0.0866], ["B", 0.0371, 0.8402, 0.6289], ["B", 0.1282, 0.0039, 0.7091], ["Si", 0.6999, 0.7142, 0.5064], ["O", 0.208, 0.0913, 0.2506], ["Si", 0.9517, 0.2887, 0.6055], ["Si", 0.2706, 0.1627, 0.3463], ["O", 0.0281, 0.5031, 0.3228], ["B", 0.4965, 0.8965, 0.1742], ["Si", 0.8881, 0.0333, 0.1592], ["O", 0.0268, 0.8832, 0.5214], ["B", 0.9496, 0.5439, 0.3811], ["O", 0.1138, 0.1837, 0.0681], ["O", 0.554, 0.9944, 0.1634], ["Si", 0.7683, 0.1181, 0.9732], ["O", 0.8475, 0.4389, 0.1505], ["O", 0.0794, 0.8999, 0.7182], ["O", 0.4716, 0.3702, 0.1935], ["O", 0.0966, 0.3387, 0.2386], ["Si", 0.7799, 0.2758, 0.7583], ["B", 0.5349, 0.4992, 0.6896], ["O", 0.3456, 0.7011, 0.2558], ["O", 0.6856, 0.7407, 0.6361], ["O", 0.1538, 0.607, 0.9633], ["O", 0.6409, 0.81, 0.4315], ["Si", 0.7778, 0.8924, 0.9909], ["Si", 0.9241, 0.4725, 0.7397], ["O", 0.8135, 0.0427, 0.2614], ["O", 0.5796, 0.7836, 0.7733], ["O", 0.5391, 0.4165, 0.7704], ["O", 0.3976, 0.892, 0.2102], ["O", 0.265, 0.2016, 0.7114], ["O", 0.6033, 0.9117, 0.6136], ["O", 0.8766, 0.5643, 0.6522], ["B", 0.3908, 0.9893, 0.4502], ["Si", 0.2477, 0.6999, 0.9605], ["O", 0.86, 0.2251, 0.6769], ["O", 0.0239, 0.0633, 0.4368], ["O", 0.5505, 0.2186, 0.8732], ["O", 0.5297, 0.4637, 0.3856], ["O", 0.8669, 0.9564, 0.4595], ["O", 0.6579, 0.8781, 0.0292], ["O", 0.3627, 0.0865, 0.4008], ["Si", 0.7953, 0.0476, 0.3925], ["Si", 0.3431, 0.3609, 0.1903], ["O", 0.3391, 0.891, 0.7245], ["O", 0.6771, 0.0223, 0.4267], ["Si", 0.784, 0.4418, 0.2611], ["O", 0.984, 0.6023, 0.4708], ["B", 0.8816, 0.5113, 0.0688], ["O", 0.8121, 0.5701, 0.0028], ["O", 0.536, 0.7983, 0.1494], ["O", 0.525, 0.6057, 0.7169], ["O", 0.2223, 0.8305, 0.1902], ["O", 0.6675, 0.1085, 0.0481], ["O", 0.9961, 0.523, 0.8409], ["O", 0.6634, 0.6886, 0.0765], ["O", 0.7851, 0.3203, 0.3218], ["O", 0.2039, 0.2376, 0.8841], ["B", 0.0611, 0.4186, 0.277], ["Si", 0.7327, 0.6643, 0.9711], ["B", 0.5699, 0.514, 0.4796], ["Si", 0.6017, 0.9244, 0.4757], ["O", 0.9004, 0.3393, 0.4855], ["O", 0.2891, 0.313, 0.0746], ["O", 0.3897, 0.1194, 0.83], ["B", 0.3114, 0.867, 0.6117], ["Si", 0.5423, 0.4707, 0.2507], ["O", 0.317, 0.2784, 0.2954], ["B", 0.1935, 0.8757, 0.0855], ["O", 0.7763, 0.2149, 0.8798], ["O", 0.7778, 0.0025, 0.91], ["B", 0.5733, 0.0545, 0.0663], ["O", 0.8297, 0.1667, 0.4392], ["O", 0.665, 0.4705, 0.2293], ["O", 0.3254, 0.926, 0.5167], ["B", 0.4789, 0.134, 0.8977], ["Si", 0.1215, 0.074, 0.1481], ["O", 0.6522, 0.6239, 0.8694], ["B", 0.9733, 0.9674, 0.4718], ["O", 0.01, 0.04, 0.1994], ["O", 0.3425, 0.6554, 0.0453], ["Si", 0.0648, 0.509, 0.9586], ["O", 0.0469, 0.2139, 0.5866], ["O", 0.2619, 0.7618, 0.6286], ["O", 0.9863, 0.5218, 0.0568], ["O", 0.4849, 0.9495, 0.4308], ["Si", 0.9216, 0.6578, 0.5655], ["O", 0.1501, 0.9743, 0.0719], ["O", 0.6617, 0.271, 0.6991], ["O", 0.1592, 0.0414, 0.6067], ["B", 0.6223, 0.8162, 0.6747], ["O", 0.8667, 0.1313, 0.0651], ["Si", 0.3715, 0.6062, 0.1728], ["B", 0.3234, 0.8062, 0.2203], ["O", 0.2859, 0.7184, 0.8339], ["O", 0.9959, 0.3933, 0.6756], ["O", 0.3079, 0.4881, 0.1989], ["Si", 0.1788, 0.2816, 0.0039], ["O", 0.4473, 0.2384, 0.6785], ["O", 0.9992, 0.7347, 0.6462], ["O", 0.5361, 0.4729, 0.5798], ["O", 0.8246, 0.7162, 0.4972], ["Si", 0.1098, 0.1307, 0.5176]]}, "run_times": ["r²SCAN and HSE06 on the channel in our DFT code, 2 runs (3 to 12 atoms): 8 to 30 s each on 16 vCPUs (AMD EPYC, Intel Xeon).", "melt, quench and vibrations of the glass with PET-MAD, 6 runs (121 atoms): 1,122 to 1,188 s each on 4 vCPUs (Intel Xeon).", "r²SCAN relaxation of the glass in our DFT code, 6 runs (121 atoms): 136 to 361 s each on 16 vCPUs (AMD EPYC, Intel Xeon).", "levels of the glass in our DFT code, once with HSE06 and twice with dielectric-dependent PBE0, 6 runs (121 atoms): 180 to 384 s each on 16 vCPUs (AMD EPYC, Intel Xeon).", "melt and quench of the film with PET-MAD, 16 runs (144 atoms): 897 to 1,609 s each on 4 vCPUs (AMD EPYC, Intel Xeon).", "relaxation of the sheet on the film with PET-MAD and D3, 16 runs (180 atoms): 294 to 1,223 s each on 4 vCPUs (AMD EPYC, Intel Xeon).", "r²SCAN+rVV10 relaxation of the stack in our DFT code, 16 runs (180 atoms): 64 to 187 s each on 16 vCPUs (AMD EPYC, Intel Xeon)."]}